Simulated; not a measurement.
{"series": "Ions by the loss of O2CH from AlMeₙ(O2CH), in the gas", "what_changes": "the number of Me ligands, n", "about": "These values are gathered from the members' own records, and the series may have further members that aren't given here. A pair of members is compared in the methods that have both. The methods disagree on it if two put it in opposite orders, each by more than any stated margin, and it's otherwise too close to tell if one is within that margin. Signs are counted likewise. A percentage is null where the mean size is within the margin. Agreement between methods doesn't show that they're right.", "quantities": [{"quantity": "the threshold at 0 K of dissociative attachment, with the electron on what is lost, in eV", "methods_and_checks": ["A threshold is the least energy that an electron has to bring for the parts at rest, with no barrier or resonance calculated, and a negative one means that the step gives out energy. Single points in PySCF, in a triple-zeta basis with diffuse functions (quadruple zeta for CCSD(T)), on ωB97X-D3(BJ) structures, with a shared spin–orbit shift and, unless the value is vertical, zero-point energy. A member may never have been made. Each ion has the lowest form that any start reached. Other isomers weren't searched for, and may lie lower. Thresholds of attachment aren't checked against measurements."], "members": [{"member": "e⁻ + Al(O2CH) → Al + O2CH⁻", "ωB97M-V": 2.02, "PBE0-D3(BJ)": 1.82, "r²SCAN-D4": 1.83, "B2GP-PLYP-D3(BJ)": 1.88, "CCSD(T)": 1.94}, {"member": "e⁻ + AlMe(O2CH) → AlMe + O2CH⁻", "ωB97M-V": 0.59, "PBE0-D3(BJ)": 0.84, "r²SCAN-D4": 1.04, "B2GP-PLYP-D3(BJ)": 0.75, "CCSD(T)": 0.72}, {"member": "e⁻ + AlMe2(O2CH) → AlMe2 + O2CH⁻", "ωB97M-V": 2.65, "PBE0-D3(BJ)": 2.41, "r²SCAN-D4": 2.46, "B2GP-PLYP-D3(BJ)": 2.52, "CCSD(T)": 2.61}], "agreement": {"margin": 0.05, "all methods": {"on_each_member's_sign": {"agree": 3, "disagree": 0}, "on_each_pair's_order": {"agree": 3, "disagree": 0}}, "PBE0-D3(BJ) against ωB97M-V": {"on_each_member's_sign": {"agree": 3, "disagree": 0}, "on_each_pair's_order": {"agree": 3, "disagree": 0}, "mean_difference": -0.0633, "mean_absolute_difference_as_percent_of_the_mean_size": 13.1, "mean_absolute_difference_in_changes_between_members_as_percent_of_their_mean_size": 23.8}, "r²SCAN-D4 against ωB97M-V": {"on_each_member's_sign": {"agree": 3, "disagree": 0}, "on_each_pair's_order": {"agree": 3, "disagree": 0}, "mean_difference": 0.0233, "mean_absolute_difference_as_percent_of_the_mean_size": 15.8, "mean_absolute_difference_in_changes_between_members_as_percent_of_their_mean_size": 31.1}, "B2GP-PLYP-D3(BJ) against ωB97M-V": {"on_each_member's_sign": {"agree": 3, "disagree": 0}, "on_each_pair's_order": {"agree": 3, "disagree": 0}, "mean_difference": -0.0367, "mean_absolute_difference_as_percent_of_the_mean_size": 8.2, "mean_absolute_difference_in_changes_between_members_as_percent_of_their_mean_size": 14.6}, "CCSD(T) against ωB97M-V": {"on_each_member's_sign": {"agree": 3, "disagree": 0}, "on_each_pair's_order": {"agree": 3, "disagree": 0}, "mean_difference": 0.00333, "mean_absolute_difference_as_percent_of_the_mean_size": 4.8, "mean_absolute_difference_in_changes_between_members_as_percent_of_their_mean_size": 10.2}}}, {"quantity": "the threshold at 0 K of dissociative ionisation, in eV", "methods_and_checks": ["A threshold is the least energy that an electron has to bring for the parts at rest, with no barrier or resonance calculated, and a negative one means that the step gives out energy. Single points in PySCF, in a triple-zeta basis with diffuse functions (quadruple zeta for CCSD(T)), on ωB97X-D3(BJ) structures, with a shared spin–orbit shift and, unless the value is vertical, zero-point energy. A member may never have been made. Each ion has the lowest form that any start reached. Other isomers weren't searched for, and may lie lower. The check that follows covers only the members that are marked as within it. On 16 measured thresholds of dissociative ionisation (of halomethanes, three hydrides and three carbonyls), ωB97M-V is off by a mean of 0.25 eV (2.1%), which passes the limit of 3% that was set beforehand, as do its trends."], "members": [{"member": "e⁻ + Al(O2CH) → Al⁺ + O2CH + 2 e⁻", "ωB97M-V": 11.18, "PBE0-D3(BJ)": 11.24, "r²SCAN-D4": 11.19, "B2GP-PLYP-D3(BJ)": 11.37, "CCSD(T)": 11.48}, {"member": "e⁻ + AlMe(O2CH) → AlMe⁺ + O2CH + 2 e⁻", "ωB97M-V": 11.83, "PBE0-D3(BJ)": 11.82, "r²SCAN-D4": 11.8, "B2GP-PLYP-D3(BJ)": 12.03, "CCSD(T)": 12.15}, {"member": "e⁻ + AlMe2(O2CH) → AlMe2⁺ + O2CH + 2 e⁻", "ωB97M-V": 12.14, "PBE0-D3(BJ)": 11.94, "r²SCAN-D4": 11.92, "B2GP-PLYP-D3(BJ)": 12.24, "CCSD(T)": 12.35}], "agreement": {"margin": 0.05, "all methods": {"on_each_member's_sign": {"agree": 3, "disagree": 0}, "on_each_pair's_order": {"agree": 3, "disagree": 0}}, "PBE0-D3(BJ) against ωB97M-V": {"on_each_member's_sign": {"agree": 3, "disagree": 0}, "on_each_pair's_order": {"agree": 3, "disagree": 0}, "mean_difference": -0.05, "mean_absolute_difference_as_percent_of_the_mean_size": 0.8, "mean_absolute_difference_in_changes_between_members_as_percent_of_their_mean_size": 27.1}, "r²SCAN-D4 against ωB97M-V": {"on_each_member's_sign": {"agree": 3, "disagree": 0}, "on_each_pair's_order": {"agree": 3, "disagree": 0}, "mean_difference": -0.08, "mean_absolute_difference_as_percent_of_the_mean_size": 0.7, "mean_absolute_difference_in_changes_between_members_as_percent_of_their_mean_size": 24.0}, "B2GP-PLYP-D3(BJ) against ωB97M-V": {"on_each_member's_sign": {"agree": 3, "disagree": 0}, "on_each_pair's_order": {"agree": 3, "disagree": 0}, "mean_difference": 0.163, "mean_absolute_difference_as_percent_of_the_mean_size": 1.4, "mean_absolute_difference_in_changes_between_members_as_percent_of_their_mean_size": 10.4}, "CCSD(T) against ωB97M-V": {"on_each_member's_sign": {"agree": 3, "disagree": 0}, "on_each_pair's_order": {"agree": 3, "disagree": 0}, "mean_difference": 0.277, "mean_absolute_difference_as_percent_of_the_mean_size": 2.4, "mean_absolute_difference_in_changes_between_members_as_percent_of_their_mean_size": 11.5}}}, {"quantity": "the threshold at 0 K of dissociative attachment, with the electron on what remains, in eV", "methods_and_checks": ["A threshold is the least energy that an electron has to bring for the parts at rest, with no barrier or resonance calculated, and a negative one means that the step gives out energy. Single points in PySCF, in a triple-zeta basis with diffuse functions (quadruple zeta for CCSD(T)), on ωB97X-D3(BJ) structures, with a shared spin–orbit shift and, unless the value is vertical, zero-point energy. A member may never have been made. Each ion has the lowest form that any start reached. Other isomers weren't searched for, and may lie lower. Thresholds of attachment aren't checked against measurements."], "members": [{"member": "e⁻ + Al(O2CH) → Al⁻ + O2CH", "ωB97M-V": 5.2, "PBE0-D3(BJ)": 4.65, "r²SCAN-D4": 4.45, "B2GP-PLYP-D3(BJ)": 5.19, "CCSD(T)": 5.08}, {"member": "e⁻ + AlMe2(O2CH) → AlMe2⁻ + O2CH", "ωB97M-V": 5.22, "PBE0-D3(BJ)": 4.97, "r²SCAN-D4": 4.94, "B2GP-PLYP-D3(BJ)": 5.33, "CCSD(T)": 5.2}], "agreement": {"margin": 0.05, "all methods": {"on_each_member's_sign": {"agree": 2, "disagree": 0}, "on_each_pair's_order": {"agree": 0, "disagree": 0, "too_close_to_tell": 1}}, "PBE0-D3(BJ) against ωB97M-V": {"on_each_member's_sign": {"agree": 2, "disagree": 0}, "on_each_pair's_order": {"agree": 0, "disagree": 0, "too_close_to_tell": 1}, "mean_difference": -0.4, "mean_absolute_difference_as_percent_of_the_mean_size": 7.7, "mean_absolute_difference_in_changes_between_members_as_percent_of_their_mean_size": null}, "r²SCAN-D4 against ωB97M-V": {"on_each_member's_sign": {"agree": 2, "disagree": 0}, "on_each_pair's_order": {"agree": 0, "disagree": 0, "too_close_to_tell": 1}, "mean_difference": -0.515, "mean_absolute_difference_as_percent_of_the_mean_size": 9.9, "mean_absolute_difference_in_changes_between_members_as_percent_of_their_mean_size": null}, "B2GP-PLYP-D3(BJ) against ωB97M-V": {"on_each_member's_sign": {"agree": 2, "disagree": 0}, "on_each_pair's_order": {"agree": 0, "disagree": 0, "too_close_to_tell": 1}, "mean_difference": 0.05, "mean_absolute_difference_as_percent_of_the_mean_size": 1.2, "mean_absolute_difference_in_changes_between_members_as_percent_of_their_mean_size": null}, "CCSD(T) against ωB97M-V": {"on_each_member's_sign": {"agree": 2, "disagree": 0}, "on_each_pair's_order": {"agree": 0, "disagree": 0, "too_close_to_tell": 1}, "mean_difference": -0.07, "mean_absolute_difference_as_percent_of_the_mean_size": 1.3, "mean_absolute_difference_in_changes_between_members_as_percent_of_their_mean_size": null}}}]}